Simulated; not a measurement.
{"formula": "RbTb(SeO4)2", "space_group": "P-3", "property": "Bader charges", "method": {"name": "r²SCAN, with Bader's analysis of the density", "program": "our DFT code", "known_error": "In our tests on ten compounds of lanthanides with 4f in the core, our DFT code's charge on the lanthanide was 0.03 to 0.08 e higher than VASP's, and no other element's differed by more."}, "notes": ["Sites are numbered by element in the order of the structure's list, and are given only where an element's atoms differ by 0.05 e or more.", "A Bader charge is not an oxidation state: in a salt it's usually smaller, and in an alloy it also counts how the atoms share the space.", "Our own script averages the atoms' charges, and gives any maximum of the density on a bond between two like atoms of a non-metal or metalloid to those atoms.", "The remaining notes are on the crystal's structure and ground state.", "Tb is calculated as trivalent, with its 4f electrons held in the core, so their moment and levels are left out. Its PAW file is pslibrary's, regenerated with an added f projector that was set by agreement with VASP.", "Tb's filled 4f level can really lie above the anions' bands, and narrow the gap greatly.", "The gap in r²SCAN is usually too narrow, unless a real 4f level lies inside it."], "structure": {"cell": {"a": 5.425, "c": 8.448}, "sites": [["Rb", "1a", 0, 0, 0], ["Tb", "1b", 0, 0, 0.5], ["Se", "2d", "1/3", "2/3", 0.265], ["O", "2d", "1/3", "2/3", 0.0741], ["O", "6g", 0.0803, 0.3583, 0.3342]], "relaxed_in": "r²SCAN", "starting_structure": "a calculated one from the Alexandria database"}, "values": {"mean_charges_e": {"Rb": 0.91, "Tb": 2.34, "Se": 3.02, "O": -1.16}, "charges_of_unlike_sites_e": {"O1": -1.09, "O2": -1.19}, "mean_basin_volumes_Å3": {"Rb": 27.8, "Tb": 14.2, "Se": 8.5, "O": 18.5}}, "ground_state": {"method": "r²SCAN", "program": "our DFT code", "energy_above_hull_meV_per_atom": 0, "magnetic_order_without_4f_moments": "none"}, "notes_on_the_results": {"notes": ["The basins leave out 4% of the cell, where the density is under 0.001 electrons per bohr³."]}, "run_times": {"this_property": ["Our DFT code, r²SCAN single point with Bader charges (12 atoms, 192 k-points): 22 s on 4 vCPUs (Intel Xeon)."]}}